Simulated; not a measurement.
{"fragment": "Ru(cyclo[C(CH2CH3)CCHCHCH])", "formula": "RuC7H8", "face": "Ru(10-15)", "about": "Part of a network of reactions for the thermal atomic layer deposition of Ru on itself. The slab was cut from the crystal at rev-vdW-DF2's lattice (a = 2.711, c = 4.276 Å), and is 7.2 Å thick, with its lowest 50% of atoms held. It has narrow (0001) terraces, between steps of both close-packed sorts. In rev-vdW-DF2's tests of this slab with Cl, CO and an adatom, a finer k-mesh than the energies' moved an energy of adsorption by up to 0.01 eV (0.6%), a wider cell (where the site was the same) by 0.01 eV (0.6%), and more held layers by 0.13 eV (7.0%), where the percentages are of those energies' mean size.", "method": "Plane-wave PAW DFT. rev-vdW-DF2 made the structures and vibrations, from starts that learned potentials proposed, and r²SCAN+rVV10, optB88-vdW and RPBE are single points on those structures. optB88-vdW is close kin to rev-vdW-DF2, so their agreement shows little, and RPBE has no dispersion, so it binds large fragments too weakly. A star marks what is adsorbed. Each fragment is alone in its cell on a clean face, where a film that grows is crowded and rough. Energies are electronic, with no zero-point energy unless they say so. The slab is Ru80, with its lowest 40 atoms held, in a cell of 1.35 nm² by 25 Å, with a dipole correction. Its k-mesh is 2×2 shifted for structures and 3×3 for energies, which are extrapolated from a Gaussian smearing of 0.2 eV. Each energy had a search for lower electronic states. rev-vdW-DF2's also tested for a magnet, and the other methods have spin only where it found one. Free molecules and solids were relaxed in rev-vdW-DF2 too, in cells and meshes of their own, and each method has one cutoff for them and the slab. Atoms count as bonded within 1.22 times the sum of their covalent radii plus 0.1 Å, and hollows of different stacking aren't told apart. Wavenumbers are with the slab held still, so by the reduced mass the stretch of a bond to one of its atoms is too low, by up to about half where that atom is much the lighter.", "search": "The learned potential PET-MAD relaxed 112 starts, which were made by docking it at random sites. It then tried 96 changes to the lowest. Another learned potential relaxed 144 more starts. DFT relaxed 5 of the proposed structures.", "known_errors": ["Against 9 binding energies of H, O and small molecules on Ru, Rh and Ir, derived from measurements, the mean absolute error was 0.33 eV (29% of the mean size) in rev-vdW-DF2, 0.49 (43%) in r²SCAN+rVV10, 0.33 (29%) in optB88-vdW and 0.29 (25%) in RPBE. In rev-vdW-DF2, all of them were too strong. RPBE's error is mostly that of NH₃ and two alkanes, which it binds too weakly or not at all. In rev-vdW-DF2, 7 differences between them of over 0.2 eV (0.61 on average) were 25% off, and 100% had the right sign. So rev-vdW-DF2 missed our pass mark (0.2 eV and 25%, with differences under 50% off and 85% right in sign). Trends between faces are barely tested. No measured case had a halogen, a precursor or a large ligand, or was on Mo or a compound.", "In all 26 whole reactions that were checked against tabulated enthalpies (of metal halides, carbonyls and RuO₄), all four methods put the way from the gaseous precursor to the film too far uphill, by a mean 1.6 to 1.9 eV a molecule (47% to 57% of the mean size). Their spread doesn't show this error, and how it's shared among the steps is unknown.", "A random 75 early fragments were searched again, about three times as hard and from another seed. In rev-vdW-DF2 that found a state over 0.1 eV lower (3% of a mean formation energy) in 6 of them, by at most 0.8 eV. The larger ones among them had had about 50 to 65 starts on PET-MAD, where later ones have 112."], "first_starts_that_became_something_else_on_PET-MAD": {"Ru(CH3CH2CCHCHCH)C*": 3, "Ru(CH3CH2CCHCHCHC)*": 1, "Ru(CH3CH2C(C)CHCHCH)*": 1, "Ru(cyclo[C(CH2CH3)CCCHCH])* + H*": 1}, "formation_energy_eV": {"reaction": "Ru(solid) + 7 CH4(g) → Ru(cyclo[C(CH2CH3)CCHCHCH])* + 10 H2(g)", "rev-vdW-DF2": 5.12, "r²SCAN+rVV10": 5.69, "optB88-vdW": 5.19, "RPBE": 7.69, "range": "2.57 eV, 43% of their mean size (0.57 eV without RPBE)", "signs": "agree"}, "in_rev-vdW-DF2": {"bonded": "Ru to 5 Ru; C to 1 Ru (×5)", "bonds_to_the_slab_Å": {"Ru1–Ru(s)": [2.47, 2.48, 2.59, 2.61, 2.66], "C9–Ru(s)": [2.48], "C10–Ru(s)": [2.15], "C11–Ru(s)": [2.46], "C13–Ru(s)": [2.22], "C15–Ru(s)": [2.28]}, "own_bonds_Å": {"C2–C6": 1.52, "C6–C9": 1.5, "Ru1–C10": 2.08, "C9–C10": 1.48, "C10–C11": 1.46, "C11–C13": 1.43, "C9–C15": 1.43, "C13–C15": 1.47}, "bader_charge_e": -0.43, "bader_charges_e": {"Ru1": 0.14, "C2": 0.03, "C6": 0.04, "C9": -0.08, "C10": -0.33, "C11": -0.12, "C13": -0.14, "C15": -0.13}, "work_function_eV": {"clean": 4.87, "with_it": 4.23}, "d_band_centre_of_the_bonded_atoms_when_clean_eV": -1.42, "largest_move_of_a_slab_atom_Å": 0.08, "wavenumbers_cm-1": "69 92 111 118 163 183 185 220 231 264 275 300 349 441 558 583 622 709 717 761 773 833 889 961 967 1011 1014 1027 1069 1154 1182 1193 1281 1297 1315 1335 1374 1388 1415 1431 2623 2726 2901 2970 3031 3051 3069 3082", "poses_and_their_eV_above_it_on_the_structures_mesh": [["Ru to 5 Ru; C to 1 Ru (×5)", 0.0], ["Ru to 5 Ru; H to 1 Ru; C to 1 Ru", 0.27], ["Ru to 5 Ru; C to 1 Ru", 0.33], ["Ru to 5 Ru; C to 1 Ru", 0.57], ["Ru to 5 Ru; C to 1 Ru; C to 2 Ru", 0.6]], "structure_Å": "Ru1 0.00 0.00 0.54; C2 -3.46 3.16 2.78; H3 -3.85 2.76 3.73; H4 -4.36 3.25 2.12; H5 -3.07 4.17 2.95; C6 -2.41 2.26 2.17; H7 -1.55 2.16 2.87; H8 -1.93 2.77 1.29; C9 -2.85 0.86 1.82; C10 -1.88 -0.18 1.41; C11 -2.55 -1.46 1.67; H12 -2.01 -2.40 1.78; C13 -3.89 -1.22 2.11; H14 -4.49 -1.93 2.69; C15 -4.07 0.23 2.19; H16 -4.87 0.70 2.77; Ru(s) -0.24 1.40 -1.47; Ru(s) 0.07 -1.44 -1.47; Ru(s) -2.34 -0.27 -0.69; Ru(s) 1.97 1.54 -0.11; Ru(s) 2.26 -1.11 -0.11; Ru(s) -4.60 0.85 0.06; Ru(s) -4.34 -1.85 0.03"}, "notes_on_the_results": {"doubts": ["It has a ring that lies on the slab, and holds its Ru by only one carbon, so it's well on the way to splitting."]}, "run_times": ["a search for a fragment's poses with the learned potential PET-MAD (96 atoms): 1,224 s on 16 vCPUs (AMD EPYC).", "relaxations with a learned potential, and not DFT (96 atoms): 39 s on one shared H100.", "rev-vdW-DF2 relaxation of a slab, 6 runs (80 to 96 atoms): 45 to 995 s each on 16 vCPUs (AMD EPYC, Intel Xeon).", "rev-vdW-DF2 single point on a slab, with a search for lower electronic states, 3 runs (80 to 96 atoms): 31 to 478 s each on 16 vCPUs (AMD EPYC).", "r²SCAN+rVV10 single point on a slab, with a search for lower electronic states, 2 runs (80 to 96 atoms): 170 to 239 s each on 16 vCPUs (AMD EPYC).", "optB88-vdW single point on a slab, with a search for lower electronic states, 2 runs (80 to 96 atoms): 45 to 209 s each on 16 vCPUs (AMD EPYC, Intel Xeon).", "RPBE single point on a slab, with a search for lower electronic states, 2 runs (80 to 96 atoms): 39 to 59 s each on 16 vCPUs (AMD EPYC).", "rev-vdW-DF2 force constants of an adsorbate by finite differences in the DFT code, 3 runs (96 atoms): 668 to 981 s each on 16 vCPUs (AMD EPYC)."]}